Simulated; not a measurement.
{"molecule": "SiCl2(OMe)", "what": "The cross section and rate for the ionisation of dichloro(methoxo)silicon by electrons, with its polarisability, in the gas", "formula": "CH3Cl2OSi", "ligands": {"OMe": "methoxo"}, "about": "Each species is calculated as one molecule in vacuum, in its lowest form found. Molecules are chosen to fill series, and some have never been made.", "series": ["The ions of MCl2(OMe), in the gas", "The ions of Si(OMe)X2, in the gas", "The ions of SiCl2X, in the gas", "The ions of SiClₙ(OMe), in the gas", "The ions of SiCl₃₋ₙ(OMe)ₙ, in the gas"], "method": {"structure": "The lowest form found of the neutral, a doublet, from starts that the learned potential OrbMol-v2 proposed. It was relaxed in ωB97X-D3(BJ), in PySCF.", "cross_section": "The binary-encounter-Bethe (BEB) model of Kim and Rudd (Phys. Rev. A 50, 3954), a formula with no fitted constant, on the binding and kinetic energies of Hartree–Fock orbitals from PySCF 2.15.1. Those are in def2-TZVP. The level with the largest share (94%) of the orbital that ωB97X-D3(BJ)'s ion lacks is moved to ωB97M-V's vertical ionisation energy, as is any that lies above that, and the others keep Hartree–Fock's energies, which are often too deep. The rates depend strongly on those levels, so they're rougher than the peak. It's the total over all the ions that a collision gives, but leaves out excitation followed by autoionisation. Orbitals of like energies are listed together. Atoms beyond Ne have that basis uncontracted, and SBKJC core potentials, after Huo and Kim (Chem. Phys. Lett. 319, 576). Ionisation from those cores is left out.", "on_G₀W₀'s_levels": "The same sum, on ωB97X-D3(BJ)'s orbitals in that basis, with their binding energies from PySCF's G₀W₀ (density-fitted, by analytic continuation), and with no level moved. Each estimates a band of the photoelectron spectrum, without spin–orbit coupling, though beyond about 20 eV a real band often breaks up into satellites. Levels that DFT puts deeper than 40 eV only keep DFT's energies, and are marked so. A level's make-up is Löwdin's, in the free atoms' orbitals. Each spin has levels of its own, which only roughly stand for the ion's multiplets.", "dipole_and_polarisability": "ωB97M-V without its VV10 term, in PySCF, with all electrons in x2c-TZVPPall and diffuse functions. The polarisability is the electronic part alone, from the dipole in small static fields."}, "checks_against_measurements": ["On 13 measured peak cross sections of main-group molecules (etchants, CO2 and halides of Si, Ga, Ge and Sn), BEB on Hartree–Fock's levels is off by a mean of 1.54 Å² (20.6%), and it misses the limits that were set beforehand (20% in values, 50% in their differences, and 85% of those with the right sign). Its mean signed error is -9.8%, and its largest is 3.71 Å². Its differences between related molecules are 38% off, and 10 of the 11 that are clearly not zero have the right sign. On those 13, BEB on G₀W₀'s levels is off by 22.7%, and misses the limits too. On 7 more (alcohols, oxides of nitrogen and C2H2), which are too few to judge, the two are off by 12.5% and 20.6%, or 16.1% and 19.5% with a rough value for SiMe4.", "The rates, and the cross sections away from the peak, aren't checked.", "On 240 measured photoelectron bands up to 20 eV, of 50 small closed-shell molecules with no metal (matched in order), G₀W₀ is off by a mean of 0.24 eV (1.6%) and at most 1.0 eV, which passes the limit of 3% that was set beforehand. On 58 measured first bands of closed shells, many with heavy atoms, G₀W₀ is off by a mean of 0.15 eV (1.3%) and at most 0.5 eV, which passes the limit of 3% that was set beforehand. Radicals' aren't checked.", "On 16 measured polarisabilities (of hydrides, halides, three metallocenes and OsO4), ωB97M-V is off by a mean of 0.31 Å³ (3.6%), which passes the limit of 6% that was set beforehand, as do its trends. It had no case like this one, so this counts as unchecked."], "vertical_ionisation_energy_eV": {"ωB97M-V": 8.51, "PBE0-D3(BJ)": 8.67, "r²SCAN-D4": 8.63, "B2GP-PLYP-D3(BJ)": 8.59, "CCSD(T)": 8.6}, "Hartree–Fock_orbitals_[binding_eV,kinetic_eV,electrons]": [[9.8, 24.3, 1, "moved to the ionisation energy"], [12.6, 24.7, 2], [12.9, 26.7, 2], [13.0, 38.9, 2], [13.5, 27.6, 2], [13.7, 40.6, 2], [13.9, 30.2, 1], [14.6, 25.8, 2], [15.2, 24.8, 1], [16.6, 27.3, 1], [17.2, 32.0, 1], [17.6, 36.2, 3], [17.9, 36.7, 1], [19.5, 38.1, 1], [20.0, 35.1, 1], [25.9, 41.1, 2], [29.8, 14.8, 2], [30.5, 13.9, 2], [37.5, 68.8, 2], [307.4, 436.0, 2], [560.0, 794.4, 2]], "BEB_cross_section_Å²": {"10 eV": 0.173, "12 eV": 0.398, "15 eV": 1.41, "20 eV": 4.18, "30 eV": 8.35, "50 eV": 11.9, "70 eV": 12.7, "100 eV": 12.4, "200 eV": 9.82, "500 eV": 5.74, "1000 eV": 3.47}, "its_peak": {"eV": 75, "Å²": 12.7}, "BEB_rate_coefficient_for_Maxwellian_electrons_m³_per_s": {"kT = 2 eV": {"value": 2.8e-16, "with_the_methods'_highest_and_lowest_ionisation_energies": [2.6e-16, 2.8e-16]}, "kT = 3 eV": {"value": 2.2e-15, "with_the_methods'_highest_and_lowest_ionisation_energies": [2.1e-15, 2.2e-15]}, "kT = 5 eV": {"value": 1.5e-14, "with_the_methods'_highest_and_lowest_ionisation_energies": [1.5e-14, 1.5e-14]}, "kT = 10 eV": {"value": 8.3e-14, "with_the_methods'_highest_and_lowest_ionisation_energies": [8.2e-14, 8.3e-14]}}, "on_G₀W₀'s_levels": {"G₀W₀_levels_[binding_eV,kinetic_eV,electrons,make-up]": [[8.9, 26.0, 1, "30% Si 3p, 27% Cl 3p"], [11.8, 47.6, 1, "54% O 2p, 25% Cl 3p"], [11.9, 27.0, 1, "92% Cl 3p"], [12.0, 36.8, 2, "61% Cl 3p, 28% O 2p"], [12.2, 29.8, 2, "82% Cl 3p"], [12.6, 39.8, 2, "42% Cl 3p, 35% O 2p"], [12.8, 26.4, 2, "80% Cl 3p"], [13.1, 24.2, 1, "67% Cl 3p"], [13.5, 23.2, 1, "57% Cl 3p"], [14.1, 25.0, 1, "70% Cl 3p"], [14.3, 25.0, 1, "72% Cl 3p"], [15.6, 30.0, 1, "47% Cl 3p"], [16.0, 33.9, 1, "35% Cl 3p, 25% O 2p"], [16.4, 34.0, 4, "39% C 2p, 28% O 2p"], [18.2, 35.3, 2, "32% O 2p"], [23.3, 42.7, 2, "37% C 2s, 29% H 1s"], [25.3, 15.0, 2, "86% Cl 3s"], [25.9, 14.2, 2, "78% Cl 3s"], [32.0, 68.8, 2, "66% O 2s"], [281.3, 435.6, 2, "99% C 1s", "DFT's"], [523.7, 793.8, 2, "100% O 1s", "DFT's"]], "BEB_cross_section_Å²": {"10 eV": 0.104, "12 eV": 0.316, "15 eV": 1.83, "20 eV": 5.05, "30 eV": 9.67, "50 eV": 13.5, "70 eV": 14.2, "100 eV": 13.7, "200 eV": 10.8, "500 eV": 6.27, "1000 eV": 3.78}, "its_peak": {"eV": 72, "Å²": 14.2}, "BEB_rate_coefficient_for_Maxwellian_electrons_m³_per_s": {"kT = 2 eV": 2.9e-16, "kT = 3 eV": 2.6e-15, "kT = 5 eV": 1.8e-14, "kT = 10 eV": 9.6e-14}, "agreement": "Its first level, at 8.94 eV, is 5% above ωB97M-V's vertical ionisation energy. Its peak is 12% above that on Hartree–Fock's levels, and its rate at kT = 3 eV is 15% above theirs."}, "in_ωB97M-V": {"dipole_moment_D": 2.22, "mean_polarisability_Å³": 10.8}, "atoms_in_ωB97X-D3(BJ)_Å": "Si 0.000 0.000 0.000; Cl -1.509 -1.228 -0.678; Cl -0.785 1.800 0.563; C 1.589 -0.656 -2.111; O 1.044 0.303 -1.209; H 2.113 -0.106 -2.892; H 0.796 -1.260 -2.559; H 2.297 -1.310 -1.595", "run_times": ["ωB97X-D3(BJ) relaxations of a neutral species, with its vibrations, and its single points in four functionals and with spin–orbit coupling, and its ions at that structure, its Hartree–Fock orbitals and its dipole in small fields, in PySCF (8 atoms): 815 s on 4 vCPUs (Intel Xeon).", "ωB97X-D3(BJ) single points of a neutral and its cation, with the neutral's Hartree–Fock orbitals and G0W0 levels, in PySCF (8 atoms): 47 s on 4 vCPUs (AMD EPYC)."]}